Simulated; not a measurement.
{"formula": "Mg2TaNi3Bi3", "space_group": "Cc", "property": "effective masses", "method": {"name": "r²SCAN without spin–orbit coupling or phonons, as the bare bands' conductivity masses, averaged over each edge's carriers at 300 K", "program": "The DFT code and BoltzTraP2 26.3.1", "known_error": "We have no test on the edges of a gap that may lie between d levels, whose masses depend strongly on the functional."}, "notes": ["A carrier's mass is the harmonic mean over directions.", "The distance to the next band is the least at one k-point, among the states within 0.1 eV of the edge.", "Spin–orbit coupling on its heavy atoms can change the masses markedly.", "Coordinates of k are in the reciprocal axes of the conventional cell.", "The remaining notes are on the crystal's structure and ground state.", "Without spin–orbit coupling, the gap in r²SCAN of a compound of Pb, Bi or Po can be far wider than the real one, as it is in PbTe and Bi₂Te₃."], "caution": "The crystal's structure or ground state is in some doubt; see the notes after the results.", "values": {"electron_mass_mₑ": 0.73, "electron_masses_by_direction_mₑ": {"at 13° from c": 0.5, "at 13° from the normal to the bc plane": 0.93, "along b": 0.98}, "electron_density_of_states_mass_mₑ": 1.8, "effective_density_of_conduction_states_at_300_K_per_cm3": 6e+19, "conduction_bottom_at": "near k = (0.67, 0, −0.28)", "distance_to_the_next_conduction_band_eV": 0.06, "hole_mass_mₑ": 0.6, "hole_masses_by_direction_mₑ": {"along b": 0.55, "at 10° from [101]": 0.6, "at 10° from [10−1]": 0.68}, "hole_density_of_states_mass_mₑ": 0.98, "effective_density_of_valence_states_at_300_K_per_cm3": 2.4e+19, "valence_top_at": "Γ", "distance_to_the_next_valence_band_eV": 0.0}, "structure": {"cell": {"a": 7.55, "b": 13.057, "c": 7.527, "beta": 109.44}, "sites": [["Mg", "4a", 0, 0.0835, 0], ["Mg", "4a", 0.0088, 0.2519, 0.5007], ["Ta", "4a", 0.0096, 0.4179, 0.0068], ["Ni", "4a", 0.3593, 0.4164, 0.1212], ["Ni", "4a", 0.3896, 0.2378, 0.621], ["Ni", "4a", 0.3951, 0.0735, 0.142], ["Bi", "4a", 0.2473, 0.0837, 0.7575], ["Bi", "4a", 0.2588, 0.246, 0.2505], ["Bi", "4a", 0.2628, 0.4115, 0.7505]], "relaxed_in": "r²SCAN", "starting_structure": "a calculated one from the Open Quantum Materials Database"}, "ground_state": {"method": "r²SCAN", "program": "dft", "energy_above_hull_meV_per_atom": 95, "magnetic_order": "none"}, "notes_on_the_results": {"notes": ["The remaining notes are on the crystal's structure and ground state.", "The ground state's band edges weren't searched for again with spin–orbit coupling, so its gap with that may be too wide."]}, "run_times": {"this_property": ["r²SCAN single point with band energies, 6 runs (18 atoms, 4×4×4 k-mesh): from 35 s (bands at 55 k-points) to 2.5 min (bands at 320 k-points) on 16 vCPUs (Intel Xeon), summing to 9.2 min.", "r²SCAN single point with band energies (18 atoms, 4×4×4 k-mesh, bands at 1 k-point): 50 s on 4 vCPUs (Intel Xeon).", "BoltzTraP2, band interpolation and Boltzmann transport (18 atoms, 6 bands, 666 irreducible k-points): 22 s on 4 vCPUs (AMD EPYC).", "Together these used 2.5 vCPU-hours."]}}